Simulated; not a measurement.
{"formula": "Nb3VO8", "space_group": "Cm", "property": "phonon spectrum", "method": {"name": "harmonic phonons by finite displacements in r²SCAN+U", "program": "Our DFT code for the forces and phonopy 4.13 for the dynamical matrices, with our own scripts for the force constants, their interpolation and the sums", "known_error": "In our tests of r²SCAN, 11 of 136 crystals with a measured structure had an imaginary mode, and in 7 crystals whose lowest mode was at 20i to 73i cm⁻¹, VASP's lay within 9 cm⁻¹ of it. Those tests had phonopy's usual interpolation, and not this one, which hasn't been tested against measurement. It's least sure for the softest sound waves, which it can make too stiff or too soft, above all in layers, chains or molecules."}, "notes": ["The force constants are from frozen waves at 8 distinct wavevectors, on a superlattice that is at least 7 Å across.", "Its magnetic state has less symmetry than its space group, as has any distortion that comes with it, which can split modes, and where it makes two kinds of one named point, the softer is listed.", "The electrons are smeared by 0.15 eV, which weakens any anomaly that comes from the Fermi surface.", "The zone's boundary is listed only where a wave doubles the cell.", "r²SCAN can invent an imaginary mode in a magnetic metal: in our test it gave a stable ferromagnet (hcp Co) a large one, in two programs.", "The k-points can move a metal's low modes far: in our tests a denser mesh raised one by half in one metal, and made a large imaginary one real in another.", "A negative frequency is an imaginary one.", "Wavevectors q are in the reciprocal axes of the conventional cell.", "The remaining notes are on the crystal's structure and ground state.", "r²SCAN+U can choose the wrong magnetic order, or give one to a crystal that really has none."], "caution": "Some of these results are doubtful; see the notes after them.", "structure": {"cell": {"a": 12.444, "b": 3.979, "c": 6.74, "beta": 106.75}, "sites": [["Nb", "2a", 0, 0, 0], ["Nb", "2a", 0.1028, 0, 0.5874], ["Nb", "2a", 0.791, 0, 0.5633], ["V", "2a", 0.6941, 0, 0.9842], ["O", "2a", 0.0404, 0, 0.2999], ["O", "2a", 0.1501, 0, 0.9208], ["O", "2a", 0.2735, 0, 0.607], ["O", "2a", 0.5262, 0, 0.9958], ["O", "2a", 0.6324, 0, 0.6347], ["O", "2a", 0.7554, 0, 0.2881], ["O", "2a", 0.8448, 0, 0.9182], ["O", "2a", 0.9555, 0, 0.6456]], "relaxed_in": "r²SCAN+U (U = 1 eV on V)", "starting_structure": "a calculated one from the Alexandria database"}, "values": {"has_imaginary_modes": true, "most_imaginary_frequency_cm-1": -175, "most_imaginary_at": "q = (1, 0, 0)", "highest_frequency_cm-1": 836, "optical_frequencies_at_gamma_cm-1": [94, 120, 136, 143, 170, 184, 224, 235, 258, 264, 271, 271, 281, 296, 303, 320, 337, 349, 352, 383, 408, 421, 431, 432, 462, 475, 529, 553, 603, 640, 686, 737, 836], "frequencies_at_zone_boundary_cm-1": {"q = (1, 0, 0)": [-175, 62, 86, 89, 106, 135, 165, 178, 190, 210, 241, 244, 253, 264, 276, 276, 282, 282, 294, 306, 326, 368, 391, 402, 428, 435, 455, 485, 503, 528, 549, 603, 636, 680, 734, 835], "q = (1, 0, 1/2)": [-171, 78, 86, 112, 116, 136, 159, 174, 180, 220, 224, 250, 254, 263, 273, 278, 290, 291, 297, 319, 330, 375, 383, 398, 417, 435, 455, 489, 509, 529, 548, 603, 627, 692, 732, 834], "q = (1/2, 1/2, 0)": [-165, 86, 112, 145, 147, 166, 184, 199, 210, 223, 232, 246, 259, 268, 294, 298, 315, 319, 326, 333, 344, 376, 381, 400, 431, 433, 445, 468, 483, 544, 565, 582, 658, 689, 768, 830], "q = (1/2, 1/2, 1/2)": [-164, 100, 138, 141, 154, 165, 181, 187, 218, 225, 239, 245, 258, 265, 286, 300, 305, 320, 336, 342, 354, 373, 380, 406, 423, 433, 442, 466, 484, 550, 577, 585, 643, 701, 771, 830], "q = (0, 0, 1/2)": [51, 51, 88, 103, 130, 141, 141, 172, 178, 224, 232, 245, 263, 265, 280, 298, 299, 303, 308, 327, 345, 368, 401, 410, 422, 429, 431, 466, 480, 530, 552, 603, 639, 698, 733, 835]}, "dispersion_cm-1": {"(ζ, 0, 0)": {"ζ = 0": [0, 0, 0, 94, 120, 136, 143, 170, 184, 224, 235, 258, 264, 271, 271, 281, 296, 303, 320, 337, 349, 352, 383, 408, 421, 431, 432, 462, 475, 529, 553, 603, 640, 686, 737, 836], "ζ = 1/2*": [-80, 39, 50, 93, 105, 140, 142, 174, 181, 218, 239, 251, 264, 267, 273, 280, 284, 289, 300, 322, 334, 360, 392, 400, 425, 433, 455, 475, 484, 529, 551, 603, 639, 683, 736, 836], "ζ = 1": [-175, 62, 86, 89, 106, 135, 165, 178, 190, 210, 241, 244, 253, 264, 276, 276, 282, 282, 294, 306, 326, 368, 391, 402, 428, 435, 455, 485, 503, 528, 549, 603, 636, 680, 734, 835]}, "(0, ζ, 0)": {"ζ = 0": [0, 0, 0, 94, 120, 136, 143, 170, 184, 224, 235, 258, 264, 271, 271, 281, 296, 303, 320, 337, 349, 352, 383, 408, 421, 431, 432, 462, 475, 529, 553, 603, 640, 686, 737, 836], "ζ = 1/2*": [-139, 50, 104, 134, 155, 165, 185, 188, 209, 226, 230, 243, 257, 279, 291, 297, 318, 322, 330, 333, 343, 375, 381, 399, 425, 433, 445, 471, 483, 544, 565, 582, 658, 689, 768, 830], "ζ = 1": [-175, 62, 86, 89, 106, 135, 165, 178, 190, 210, 241, 244, 253, 264, 276, 276, 282, 282, 294, 306, 326, 368, 391, 402, 428, 435, 455, 485, 503, 528, 549, 603, 636, 680, 734, 835]}, "(0, 0, ζ)": {"ζ = 0": [0, 0, 0, 94, 120, 136, 143, 170, 184, 224, 235, 258, 264, 271, 271, 281, 296, 303, 320, 337, 349, 352, 383, 408, 421, 431, 432, 462, 475, 529, 553, 603, 640, 686, 737, 836], "ζ = 1/4*": [34, 35, 89, 91, 115, 138, 142, 172, 176, 219, 247, 250, 264, 270, 276, 283, 298, 306, 311, 332, 347, 365, 391, 408, 421, 430, 431, 464, 477, 530, 552, 603, 639, 691, 736, 835], "ζ = 1/2": [51, 51, 88, 103, 130, 141, 141, 172, 178, 224, 232, 245, 263, 265, 280, 298, 299, 303, 308, 327, 345, 368, 401, 410, 422, 429, 431, 466, 480, 530, 552, 603, 639, 698, 733, 835]}}, "density_of_states": {"bin_width_cm-1": 50, "percent_of_modes": [1, 3, 8, 9, 11, 12, 11, 7, 9, 7, 4, 4, 3, 3, 2, 1, 3], "percent_imaginary": 2.4}, "mean_frequency_cm-1": null, "zero_point_energy_meV_per_atom": null, "vibrational_entropy_J_per_K_mol_atoms": null, "isochoric_heat_capacity_J_per_K_mol_atoms": null}, "ground_state": {"method": "r²SCAN+U", "program": "our DFT code", "energy_above_hull_meV_per_atom": 54, "magnetic_order": "ferromagnetic"}, "notes_on_the_results": {"notes": ["For the interpolation, each force constant is shared among its pair's periodic images, with weights that fall as the seventh power of their distance, and the shares are then adjusted to meet Born and Huang's conditions of rotational invariance and zero stress. That leaves the modes at the superlattice's own wavevectors as they were calculated.", "The imaginary modes weren't calculated again with more k-points, although too few can make one where the bands are steep.", "There are imaginary modes at 6 of the 8 wavevectors that were calculated. The lowest calculated mode is 175i cm⁻¹ at the zone-boundary point q = (1, 0, 0). It has 79% of its kinetic energy on Nb and 21% on O, and moves the atoms mostly along a. O moves furthest. So the crystal, as calculated, would distort at 0 K, unless zero-point motion prevents it. Heat can make such a structure stable, which harmonic phonons can't show.", "The sums over the modes don't count as values, since they need every mode to be real. With every imaginary mode, which is 2.4% of all, taken as a real one of the same size, the sums over the zone give a mean frequency of 353 cm⁻¹, a zero-point energy of 65.6 meV per atom, and at 298 K an entropy of 18.9 and a heat capacity of 19.3 J/(K·mol of atoms). The lowest gap in the spectrum runs from 509 to 528 cm⁻¹.", "It's calculated as a metal, without LO–TO splitting, so if the real crystal has a gap, the top of each band of modes may be too low.", "The forces are those of its calculated ferromagnetic order at 0 K.", "The dispersion's lines are in the reciprocal axes of the conventional cell, and run from Γ up to the wave that doubles the primitive cell. A point with * is interpolated, which is least sure for the lowest branches, and can make a real mode imaginary, or an imaginary one real. On a superlattice under 10 Å across, a low mode with * can be off by half or more, as one was in our test of HfVGe. The moments make some equivalent directions unlike. Each line is only one of those, and its indices don't say which.", "The remaining notes are on the crystal's structure and ground state.", "The crystal comes out as a metal with its U, which suits insulators: a U favours moments, and an order of charges or orbitals that would open a gap can be missed."]}, "run_times": {"this_property": ["Our DFT code, r²SCAN+U single point, 325 runs (spin-polarised): from 1.9 min (24 atoms, 288 k-points) to 14 min (48 atoms, 144 k-points) on 16 vCPUs, summing to 29 h.", "phonopy, phonon spectrum and thermal properties from given force constants (12 atoms): 2 s on 4 vCPUs (AMD EPYC).", "phonopy, phonon spectrum and thermal properties from given force constants (12 atoms): 5 s on 1 vCPU (Intel Xeon).", "phonopy, phonon density of states from given force constants (12 atoms): 2 s on 1 vCPU (Intel Xeon).", "phonopy, phonon dispersion from given force constants (12 atoms): 1 s on 1 vCPU (Intel Xeon).", "Together these used 468 vCPU-hours."]}}